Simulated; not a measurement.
{"series": "C on In in InAs", "what_changes": "the dopant's concentration, and with it the shape of its ordered array", "about": "These values are gathered from the members' own records, and the series may have further members that aren't given here. A pair of members is compared in the methods that have both. The methods disagree on it if two put it in opposite orders, each by more than any stated margin, and it's otherwise too close to tell if one is within that margin. Signs are counted likewise. A percentage is null where the mean size is within the margin. Agreement between methods doesn't show that they're right.", "quantities": [{"quantity": "the lattice's mean linear strain over the dopants' density, in Å³", "methods_and_checks": ["r²SCAN in VASP 6.6.1 (our patched build): the stress of an ordered supercell, relaxed at the undoped lattice, over the host's stiffness. Against measured lattices, for 17 dopants in Si, Ge, diamond, GaAs, GaSb and two oxides, the median error in the strain over the dopants' density was 0.25 Å³, or 9%, with every sign right, which passed our check. In those oxides, Nb's in SrTiO₃ was 1% too large, and Sn's in In₂O₃ 37% too small. It has no layered host."], "members": [{"member": "1.56% of the In sites (2.8×10²⁰ cm⁻³)", "note": "In r²SCAN, TASK and LAK its carriers are neither clearly free nor clearly bound. In r²SCAN, TASK and LAK a band edge isn't well defined.", "r²SCAN": -10.56}, {"member": "3.12% of the In sites (5.6×10²⁰ cm⁻³)", "note": "In HSE06, r²SCAN, TASK and LAK its carriers are neither clearly free nor clearly bound. In HSE06, r²SCAN, TASK and LAK a band edge isn't well defined.", "r²SCAN": -10.84}, {"member": "3.7% of the In sites (6.6×10²⁰ cm⁻³)", "note": "In HSE06, r²SCAN, TASK and LAK its carriers are neither clearly free nor clearly bound. In HSE06, r²SCAN, TASK and LAK a band edge isn't well defined.", "r²SCAN": -10.59}, {"member": "6.25% of the In sites (1.1×10²¹ cm⁻³)", "note": "In HSE06, r²SCAN, TASK and LAK its carriers are neither clearly free nor clearly bound. In HSE06, r²SCAN, TASK and LAK a band edge isn't well defined.", "r²SCAN": -10.73}]}]}